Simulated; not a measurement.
{"formula": "AgMg2AlSe4", "space_group": "I-42m", "property": "quasiparticle band gap", "method": {"name": "G₀W₀ from r²SCAN with the DFT code's correction for the incomplete basis, without phonons or spin–orbit coupling, but for the values that name the coupling", "program": "The DFT code, with the basis correction from", "known_error": "In our tests on 29 compounds of Ag, G₀W₀ from r²SCAN with the basis correction and the self-energy's diagonal alone missed 16 measured band gaps by 0.2 eV on average (by 7% in the median) and by 0.4 at worst, and was too wide in 4 and too narrow in 12. It lay from 0.27 eV below to 0.70 eV above the 13 measured optical gaps, which excitons can lower, and differed from them by 9% in the median. Spin–orbit coupling was included in those tests."}, "notes": ["For the gap with spin–orbit coupling, each band edge is moved as the coupling moves it in r²SCAN.", "Excitons absorb light below this gap: by some tens of meV in a covalent semiconductor, by up to several tenths of an eV in an oxide, and by 1 to 4 eV where molecular ions or separate groups, such as NO₂⁻ or VO₄³⁻, hold them.", "Coordinates of k are in the reciprocal axes of the conventional cell."], "caution": "Some of these results are doubtful; see the notes after them.", "values": {"band_gap_eV": 3.58, "gap_type": "indirect, but nearly direct", "valence_top_at": "near k = (0.57, 0, 0)", "conduction_bottom_at": "Γ", "least_direct_gap_eV": 3.62, "least_direct_gap_at": "Γ", "numerical_error_eV": 0.25, "quasiparticle_weight_at_valence_top": 0.78, "quasiparticle_weight_at_conduction_bottom": 0.82, "gap_between_the_same_states_in_r²SCAN_eV": 2.42, "gap_between_the_same_states_with_bare_exchange_eV": 9.2, "band_gap_with_spin_orbit_eV": 3.57, "gap_type_with_spin_orbit": "direct, or nearly so", "valence_top_with_spin_orbit_at": "Γ", "least_direct_gap_with_spin_orbit_eV": 3.57}, "structure": {"cell": {"a": 5.972, "c": 11.287}, "sites": [["Ag", "2a", 0, 0, 0], ["Mg", "4d", 0, 0.5, 0.25], ["Al", "2b", 0, 0, 0.5], ["Se", "8i", 0.2305, 0.2305, 0.3775]], "relaxed_in": "r²SCAN+rVV10", "starting_structure": "a calculated one from the Alexandria database"}, "ground_state": {"method": "r²SCAN+rVV10", "program": "dft", "energy_above_hull_meV_per_atom": 10, "band_gap_eV": 2.38, "magnetic_order": "none"}, "notes_on_the_results": {"notes": ["G₀W₀ starts from r²SCAN without rVV10, whose gap on this structure is 2.42 eV.", "Other k-points, in another valley or along a flat band, lie so near an edge in energy that whether the gap is direct is too close to tell. Taken at face value, the valence band is 0.05 eV lower at Γ than at a point near k = (0.57, 0, 0).", "On 32 k-points, with the screening and the empty bands cut off at 100 eV, G₀W₀'s gap is an unconverged 3.28 eV between the final edge states. Extrapolating the mesh, from 16 and 32 points, changes that by +0.04 eV. The DFT code's own correction for the incomplete basis, taken from two further runs on that finer mesh, one without it and one with it and with the program's own choice of bands and screening cutoff, changes it by +0.26 eV. An edge lies between the mesh's points, where the correction is interpolated. The numerical error is about ±0.25 eV, mostly from the basis. The basis's share of that error isn't measured for this crystal, but is taken as 40% of the correction, and at least 0.25 eV.", "The compact d levels of Ag converge very slowly with the basis in GW, so where they form a band edge, the gap rests on the DFT code's correction for that basis, and may be off by a few tenths of an eV.", "Spin–orbit coupling changes r²SCAN's gap by under 0.02 eV.", "As is usual, this G₀W₀ takes only the self-energy's diagonal, and linearises the quasiparticle equation. The weights Z are from the runs without the basis correction.", "The DFT code gives the quasiparticle levels and their correction for the basis, and our own scripts extrapolate them in k-points and interpolate them onto a denser mesh of k-points."]}, "run_times": {"this_property": ["G₀W₀@r²SCAN quasiparticle energies with their ground state, 2 runs (8 atoms, 510 bands, 100 eV screening cutoff): 24 s (16 k-points) and 47 s (32 k-points) on 4 vCPUs (AMD EPYC).", "r²SCAN+rVV10 single point with band energies, 2 runs (8 atoms, 75 k-points): 8 s (bands at 2 k-points) and 10 s (bands at 6 k-points) on 4 vCPUs (AMD EPYC).", "G₀W₀@r²SCAN quasiparticle energies without the basis correction, with their ground state (8 atoms, 32 k-points, 510 bands, 100 eV screening cutoff): 1.7 min on 4 vCPUs (Intel Xeon).", "G₀W₀@r²SCAN quasiparticle energies with the basis correction, with their ground state (8 atoms, 32 k-points, 323 bands, 101 eV screening cutoff): 90 s on 4 vCPUs (Intel Xeon).", "r²SCAN single point, 2 runs (8 atoms): 6 s (75 k-points) and 15 s (200 k-points) on 4 vCPUs (Intel Xeon).", "r²SCAN single point with band energies, 3 runs (8 atoms, 75 k-points): from 6 s (bands at 10 k-points) to 13 s (bands at 50 k-points) on 4 vCPUs, summing to 26 s.", "r²SCAN+SOC single point with band energies (8 atoms, 75 k-points, with a search for the band edges over many further k-points): 18 s on 16 vCPUs (AMD EPYC).", "Together these used 27 vCPU-minutes."]}}